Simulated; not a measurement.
{"formula": "NiC4O4·4H2O", "space_group": "C2/c", "property": "magnetic ordering temperature, exchange couplings and magnons", "method": {"name": "r²SCAN+U+rVV10 (U = 2.4 eV on Ni) fit to collinear orders' energies, with a classical Monte Carlo", "program": "The DFT code and UppASD 6.0.2", "known_error": "On oxides and fluorides with a U it was mostly too low, and came within a quarter of the measured ordering temperature for 7 of 9 in our first test but only 1 of 11 in a second, where it gave 0.1 to 2 times the measured one, and it was far too high for a ferromagnetic iodide."}, "notes": ["These values belong to the calculated collinear order, which may well not be the real one, and another order would have others.", "The couplings are from the energies of collinear orders, with the relaxed crystal held. 16 runs were made, in cells of up to 84 atoms. The k-meshes have 12 to 24 points.", "The model leaves out anisotropy, which can hold a collinear order against a small gain.", "The Curie–Weiss temperature is much rougher than an ordering temperature, and can have the wrong sign where couplings compete.", "A coupling's neighbours are the number of such pairs that an atom of its first site has, on average.", "With the same couplings, quantum spins S would have mean-field and Curie–Weiss temperatures (S + 1)/S times as large as these classical ones.", "With a U the couplings and magnons may still be too strong. Classical spins order too low, which can hide that in the temperature.", "The remaining notes are on the crystal's structure and ground state.", "In our tests on oxides of divalent Mn or Ni, the gap in r²SCAN with a U was mostly too narrow, by up to 1.8 eV.", "r²SCAN+U+rVV10 can choose the wrong magnetic order, or give one to a crystal that really has none."], "caution": "Some of these results are doubtful; see the notes after them.", "structure": {"cell": {"a": 8.693, "b": 13.301, "c": 6.556, "beta": 98.76}, "sites": [["Ni", "4c", 0.25, 0.25, 0], ["H", "8f", 0.0992, 0.2491, 0.616], ["H", "8f", 0.138, 0.1273, 0.2426], ["H", "8f", 0.1477, 0.0664, 0.0445], ["H", "8f", 0.2054, 0.1525, 0.6265], ["C", "8f", 0.0259, 0.4242, 0.9954], ["C", "8f", 0.1169, 0.4824, 0.5043], ["O", "8f", 0.0513, 0.3318, 0.9892], ["O", "8f", 0.1182, 0.133, 0.0932], ["O", "8f", 0.1888, 0.2156, 0.6962], ["O", "8f", 0.2572, 0.4598, 0.508]], "relaxed_in": "r²SCAN+U+rVV10 (U = 2.4 eV on Ni)", "starting_structure": "a measured one from the Crystallography Open Database"}, "values": {"neel_temperature_K": null, "mean_field_temperature_K": null, "curie_weiss_temperature_K": -1.3, "model_keeps_the_order": false, "magnon_bandwidth_meV": null, "mean_spins_with_what_they_induce_μB": {"Ni": 2.0}, "chief_couplings": [{"pair": "Ni–Ni", "distance_Å": 5.03, "neighbours": 2, "spins": "opposed", "J_meV": -0.01}, {"pair": "Ni–Ni", "distance_Å": 5.83, "neighbours": 2, "spins": "opposed", "J_meV": -0.1}, {"pair": "Ni–Ni", "distance_Å": 6.56, "neighbours": 2, "spins": "parallel", "J_meV": 0.01}, {"pair": "Ni–Ni", "distance_Å": 7.41, "neighbours": 4, "spins": "opposed", "J_meV": -0.01}, {"pair": "Ni–Ni", "distance_Å": 7.94, "neighbours": 2, "spins": "parallel", "J_meV": -0.05}, {"pair": "Ni–Ni", "distance_Å": 7.94, "neighbours": 2, "spins": "parallel", "J_meV": 0.0}]}, "ground_state": {"method": "r²SCAN+U+rVV10", "program": "dft", "energy_above_hull_meV_per_atom": 147, "magnetic_order": "antiferromagnetic", "kind_of_order_is_decided_in_this_method": false}, "notes_on_the_results": {"notes": ["They are fitted to E = −Σ J e·e over pairs of unit vectors, so a positive J favours parallel spins. There are 7 couplings, out to 8.7 Å, which take in those of longer bonds. Of the couplings, 1 is too small to tell from none, and taken as none. The fit misses the energies by 0.00 meV per spin, where those energies span 0.34 meV per spin. One of the orders lies 0.07 meV per spin below the calculated order.", "All of one atom's couplings add up to: Ni +0.18 meV. In such a sum each counts as positive where it favours this order. In the model, parallel spins lie 0.26 meV per spin above this order, with the structure held.", "Cooled in UppASD, the model ends in another collinear order, 0.07 meV per spin below this order. That gain is 45.2% of the cooled state's energy. In that state the Ni–Ni pairs at 7.41 Å that are opposed in this order have a mean cosine of +1.00, and the Ni–Ni pairs at 7.94 Å that are parallel in this order have a mean cosine of −1.00.", "In a classical Monte Carlo (UppASD) the cooled state orders at 0.83 K, against 1.3 K in mean field. Since that state isn't the collinear order that was calculated, neither of its temperatures is given as a value.", "The remaining notes are on the crystal's structure and ground state.", "The magnetic order is undecided, since the lowest states are too close to rank with confidence."]}, "run_times": {"this_property": ["r²SCAN+U+rVV10 single point, 16 runs (spin-polarised): from 12 s (42 atoms, 24 k-points) to 35 s (84 atoms, 18 k-points) on 16 vCPUs (AMD EPYC), summing to 6.2 min.", "UppASD, classical Heisenberg Monte Carlo temperature scan with the model's ground state (2 spins and 14 couplings per cell, supercells of some thousands of spins): 37 s on 16 vCPUs (AMD EPYC).", "Together these used 1.8 vCPU-hours."]}}